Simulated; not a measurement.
{"formula": "KOsH2Br8", "space_group": "P-1", "property": "magnetic ground state among collinear orders", "method": {"name": "r²SCAN+rVV10", "program": "dft", "known_error": "On insulators without a U in our tests, it told rightly whether a magnet has a net moment or is an antiferromagnet in 124 of 135, missed measured ordered moments by 0.4 μB on average, and gave an order to 9 of 22 that really have none. Its competing phases and elements may have used any of our builds. Put on one zero, their energies agreed within 0.13 meV per atom in nine of ten, but about one magnetic run in fifty ended in another state."}, "notes": ["The moments are spins alone, and a site's is that within a sphere whose radius is about 0.4 of its atom's shortest bond. That holds only a third to three quarters of a 4d or 5d ion's spin.", "A label such as Br1 counts that element's sites, in the structure's order.", "The values with spin–orbit coupling rest on a further run, with no atom moved and the spins started along c. All the others leave it out.", "Without a U, the gap in r²SCAN+rVV10 of a compound with moments on an open d shell can be several times too narrow.", "With spin–orbit coupling a gap in r²SCAN+rVV10 is usually too narrow, so it needn't be nearer the real one than the gap without.", "The magnetic orders were compared without spin–orbit coupling, which is strong on Os, and can change which is lowest."], "caution": "Some of these results are doubtful; see the notes after them.", "structure": {"cell": {"a": 6.381, "b": 6.465, "c": 8.943, "alpha": 75.04, "beta": 81.82, "gamma": 78.23}, "sites": [["K", "1a", 0, 0, 0], ["Os", "1b", 0, 0, 0.5], ["H", "2i", 0.4332, 0.7236, 0.2764], ["Br", "2i", 0.1392, 0.2274, 0.2526], ["Br", "2i", 0.0988, 0.2433, 0.6387], ["Br", "2i", 0.3573, 0.7693, 0.5259], ["Br", "2i", 0.4864, 0.6984, 0.1171]], "relaxed_in": "r²SCAN+rVV10", "starting_structure": "a calculated one from the Alexandria database"}, "values": {"magnetic_order": "antiferromagnetic", "kind_of_order_is_decided_in_this_method": true, "net_moment_μB_per_formula_unit": 0.0, "site_moments_μB": {"Os": [1.66, -1.66], "Br1": [0.07, -0.07], "Br2": [0.08, -0.08], "Br3": [0.07, -0.07]}, "with_spin_orbit": {"sizes_of_spin_moments_μB": {"Os": 1.58}}, "without_it_on_the_same_k_points": {"sizes_of_spin_moments_μB": {"Os": 1.66}}, "list_of_orders": [{"order": "the ground state's order (spins opposed in all of the Os–Os pairs at 6.40 Å, all at 6.49 Å and all at 8.94 Å)", "energy_meV_per_magnetic_atom": -30}, {"order": "spins opposed in all of the Os–Os pairs at 6.40 Å, all at 6.49 Å and none at 8.94 Å", "energy_meV_per_magnetic_atom": -30}, {"order": "spins opposed in all of the Os–Os pairs at 6.40 Å, none at 6.49 Å and all at 8.94 Å", "energy_meV_per_magnetic_atom": -18.0}, {"order": "spins opposed in all of the Os–Os pairs at 6.40 Å, none at 6.49 Å and none at 8.94 Å", "energy_meV_per_magnetic_atom": -17.6}, {"order": "parallel spins", "energy_meV_per_magnetic_atom": 0}]}, "ground_state": {"method": "r²SCAN+rVV10", "program": "dft", "energy_above_hull_meV_per_atom": 21}, "notes_on_the_results": {"notes": ["By their coarse meshes of k-points, the list's energies can be several meV off.", "Spins are opposed in all of the Os–Os pairs at 6.38 Å and in all at 6.47 Å. The spins form alternating (111) layers, 4.8 Å apart. With its spins parallel, the net moment is 3.00 μB per formula unit, which counts the spin outside the spheres too.", "This is the lowest state found from 13 collinear starts. The list's distances and energies, per Os, are from rougher runs with fewer k-points, on the structure relaxed from parallel spins. With the two compared states relaxed and with the full k-points, this state lies 31 meV per Os below parallel spins. The list leaves out further states, from −16.0 up."]}}